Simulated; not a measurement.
{"formula": "Gd2Sn2O7", "space_group": "Fd-3m", "property": "surface energy and band edges", "of": {"face": "(1 1 1)", "terminations": ["3 O, with O at 0.24 Å beneath it as cut", "3 O, with GdSn3 at 0.52 Å beneath it as cut"]}, "method": {"name": "r²SCAN on a slab", "program": "dft"}, "notes": ["The cut breaks 8.4 Gd–O (2.27 to 2.53 Å) and 6.3 Sn–O (2.06 Å) bonds per nm², for the two new faces together.", "The slab's two sides differ, so its energy and stress are their means, and any pair of numbers is in the order of the terminations.", "The slab is bare and stoichiometric. A learned potential (PET-OMat, with Tb for Gd) chose its cut.", "The values leave out spin–orbit coupling.", "The remaining notes are on the crystal's structure and ground state.", "The gap in r²SCAN is typically 20 to 30% too narrow, by our tests.", "r²SCAN can choose the wrong magnetic order, or give one to a crystal that really has none."], "caution": "Some of these results are doubtful; see the notes after them.", "structure": {"origin_choice": 2, "cell": {"a": 10.478}, "sites": [["Gd", "16c", 0, 0, 0], ["Sn", "16d", 0.5, 0.5, 0.5], ["O", "8a", 0.125, 0.125, 0.125], ["O", "48f", 0.4144, 0.125, 0.125]], "relaxed_in": "r²SCAN", "starting_structure": "a calculated one from the Materials Project", "slab": {"atoms": 66, "thickness_A": 18.1, "surface_cell": {"a": 7.41, "b": 7.41, "gamma": 120.0}}}, "values": {"mean_surface_energy_J_per_m2": null, "ionisation_energy_eV": null, "electron_affinity_eV": null}, "ground_state": {"method": "r²SCAN", "program": "dft", "energy_above_hull_meV_per_atom": 0, "magnetic_order": "antiferromagnetic"}, "notes_on_the_results": {"notes": ["As cut, the slab has an electric field inside, from a polar cut or from charge that passes between its sides, and it wasn't relaxed. Another termination of this face needn't have one. Such a field tilts a slab's levels, and makes its energy depend on its thickness. So its figures are unreliable, and none is given as a value."], "on_the_method": {"known_error": "None applies, since it gives no value."}}, "run_times": {"this_property": ["The learned potential PET-OMat, first guess at the structure, which DFT may not use (22 atoms): 7 s on 4 vCPUs (Intel Xeon).", "The learned potential PET-OMat, screening and relaxations of candidate slabs, 4 runs: from 2.3 min (at most 96 atoms, 1 face) to 5.4 min (at most 200 atoms, 4 faces) on 16 vCPUs (AMD EPYC), summing to 15 min.", "r²SCAN single point, 7 runs (spin-polarised, cell with vacuum): from 19 min (66 atoms, 48 k-points) to 6.0 h (176 atoms, 32 k-points) on 32 vCPUs, summing to 12 h.", "r²SCAN single point, 13 runs (spin-polarised): from 42 s (22 atoms, 90 k-points) to 33 min (22 atoms, 864 k-points) on 16 vCPUs, summing to 2.6 h.", "r²SCAN single point, 2 runs (22 atoms, spin-polarised): 40 s (36 k-points) and 75 s (42 k-points) on 4 vCPUs (AMD EPYC).", "r²SCAN single point, out of memory (176 atoms, 32 k-points, spin-polarised, cell with vacuum): 15 s on 16 vCPUs (AMD EPYC).", "r²SCAN relaxation in a fixed cell, 4 runs (spin-polarised, cell with vacuum): from 25 min (66 atoms, 20 k-points, 4 steps) to 9.5 h (132 atoms, 6 k-points, 15 steps) on 16 vCPUs (AMD EPYC), summing to 11 h.", "r²SCAN relaxation in a fixed cell (110 atoms, 20 k-points, spin-polarised, cell with vacuum, 11 steps): 2.3 h on 32 vCPUs (AMD EPYC).", "r²SCAN relaxation in a fixed cell, with its SCF unconverged (132 atoms, 6 k-points, spin-polarised, cell with vacuum): 2.8 h on 16 vCPUs (AMD EPYC).", "r²SCAN relaxation in a fixed cell, out of memory (132 atoms, 6 k-points, spin-polarised, cell with vacuum): 8 s on 32 vCPUs (AMD EPYC).", "r²SCAN single point with band energies (132 atoms, 12 k-points, bands at 17 k-points, spin-polarised, cell with vacuum): 59 min on 32 vCPUs (AMD EPYC).", "r²SCAN single point with band energies, 2 runs (22 atoms, bands at 1 k-point, spin-polarised): 21 s (16 k-points) and 38 s (3×3×3 k-mesh) on 4 vCPUs (AMD EPYC).", "HSE06 single point with band energies (22 atoms, 16 k-points, bands at 1 k-point, spin-polarised): 98 s on 16 vCPUs (AMD EPYC).", "HSE06 single point, out of memory (88 atoms, 6 k-points, spin-polarised, cell with vacuum): 35 s on 32 vCPUs (AMD EPYC).", "HSE06 single point (66 atoms, 6 k-points, spin-polarised, cell with vacuum): 87 min on 32 vCPUs (AMD EPYC).", "Together these used 813 vCPU-hours.", "These runs were for 5 cuts of its faces together."]}}